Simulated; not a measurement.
{"formula": "Sr2SbH", "space_group": "P4/nmm", "property": "effective masses", "method": {"name": "r²SCAN+rVV10 without spin–orbit coupling or phonons, as the bare bands' conductivity masses, averaged over each edge's carriers at 300 K", "program": "The DFT code and BoltzTraP2 26.3.1", "known_error": "In our tests against HSE06 with spin–orbit coupling, r²SCAN's mean masses were 8% off for the electrons of 12 semiconductors and 13% off for the holes of nine, which were mostly too light."}, "notes": ["A carrier's mass is the harmonic mean over directions.", "The distance to the next band is the least at one k-point, among the states within 0.1 eV of the edge.", "Spin–orbit coupling on its heavy atoms can change the masses markedly.", "Coordinates of k are in the reciprocal axes of the conventional cell.", "The remaining notes are on the crystal's structure and ground state.", "The gap in r²SCAN+rVV10 is typically 20 to 30% too narrow, by our tests.", "With spin–orbit coupling a gap in r²SCAN+rVV10 is usually too narrow, so it needn't be nearer the real one than the gap without."], "caution": "Some of these results are doubtful; see the notes after them.", "values": {"electron_mass_mₑ": 0.54, "electron_masses_by_direction_mₑ": {"in the ab plane": 0.62, "along c": 0.42}, "electron_density_of_states_mass_mₑ": 0.85, "effective_density_of_conduction_states_at_300_K_per_cm3": 2e+19, "conduction_bottom_at": "M", "distance_to_the_next_conduction_band_eV": 0.0, "hole_mass_mₑ": 0.69, "hole_masses_by_direction_mₑ": {"in the ab plane": 0.64, "along c": 0.82}, "hole_density_of_states_mass_mₑ": 2.1, "effective_density_of_valence_states_at_300_K_per_cm3": 7.4e+19, "valence_top_at": "near k = (0.06, 0.03, 0.5)", "distance_to_the_next_valence_band_eV": 0.0}, "structure": {"origin_choice": 2, "cell": {"a": 4.845, "c": 9.138}, "sites": [["Sr", "2a", 0.75, 0.25, 0], ["Sr", "2c", 0.25, 0.25, 0.3547], ["Sb", "2c", 0.25, 0.25, 0.7248], ["H", "2c", 0.25, 0.25, 0.0858]], "relaxed_in": "r²SCAN+rVV10", "starting_structure": "a calculated one, made by putting other elements into a structure from the Materials Project or the Crystallography Open Database and relaxing it with the learned potential PET-OMat"}, "ground_state": {"method": "r²SCAN+rVV10", "program": "dft", "energy_above_hull_meV_per_atom": 0, "magnetic_order": "none"}, "notes_on_the_results": {"notes": ["Two bands meet at the conduction bottom, to within 5 meV.", "With spin–orbit coupling the valence top is at Γ, so the holes' masses may differ from these."]}, "run_times": {"this_property": ["r²SCAN+rVV10 single point with band energies, 2 runs (8 atoms, 75 k-points): 6 s (bands at 1 k-point) and 10 s (bands at 40 k-points) on 4 vCPUs (AMD EPYC).", "r²SCAN+rVV10 single point with band energies, 5 runs (8 atoms, 75 k-points): from 5 s (bands at 245 k-points) to 8 s (bands at 320 k-points) on 16 vCPUs, summing to 31 s.", "BoltzTraP2, band interpolation and Boltzmann transport (8 atoms, 5 bands, 654 irreducible k-points): 16 s on 4 vCPUs (Intel Xeon).", "Together these used 10 vCPU-minutes."]}}